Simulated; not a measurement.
{"formula": "AgMgF6", "space_group": "P-31c", "property": "band gap", "method": {"name": "HSE06, without phonons or spin–orbit coupling", "program": "dft", "known_error": "We have no test on such magnets, and in our tests on 44 magnetic insulators of 3d metals HSE06 missed the measured gap by 0.7 eV on average."}, "notes": ["HSE06's band edges were sought on its k-mesh, at points where the ground state's bands lie at or near their edges, and where its own levels pointed to a narrower gap. So a place that symmetry doesn't fix is usually taken from those bands, and is only rough.", "Coordinates of k are in the reciprocal axes of the conventional cell.", "The remaining notes are on the crystal's structure and ground state.", "r²SCAN can choose the wrong magnetic order, or give one to a crystal that really has none."], "caution": "The crystal's structure or ground state is in some doubt; see the notes after the results.", "structure": {"cell": {"a": 4.903, "c": 9.341}, "sites": [["Ag", "2b", 0, 0, 0], ["Mg", "2c", "1/3", "2/3", 0.25], ["F", "12i", 0.0088, 0.3315, 0.1244]], "relaxed_in": "r²SCAN", "starting_structure": "a calculated one from the Alexandria database"}, "values": {"band_gap_eV": 2.06, "gap_type": "indirect", "valence_top_at": "L", "conduction_bottom_at": "M", "least_direct_gap_eV": 2.13, "least_direct_gap_at": "near k = (0.46, −0.07, 0.14)", "sizes_of_the_largest_moments_within_atomic_spheres_μB": {"Ag": 0.4, "F": 0.22}}, "ground_state": {"method": "r²SCAN", "program": "dft", "energy_above_hull_meV_per_atom": 40, "band_gap_eV": 0.63, "magnetic_order": "antiferromagnetic", "kind_of_order_is_decided_in_this_method": false}, "notes_on_the_results": {"notes": ["The remaining notes are on the crystal's structure and ground state.", "The magnetic order is undecided, since the lowest states are too close to rank with confidence.", "The gap depends on the order: in r²SCAN and on the same k-points, another state, with a net moment of 1.0 μB per formula unit, has a gap that is 0.14 eV narrower.", "A distortion to a lower symmetry strains the crystal by up to 1.4% and shifts atoms by up to 0.09 Å, which is averaged out in the structure that is given."]}, "run_times": {"this_property": ["HSE06 single point with band energies (16 atoms, 45 k-points, bands at 8 k-points, spin-polarised): 49 s on 16 vCPUs (AMD EPYC)."]}}